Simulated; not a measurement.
{"material": "rutile TiO₂ with 1 In for Ti and 1 F for O in 8 formula units, in the lowest arrangement found, stress-free", "wanted": "its permittivity, soft modes and gap, as a capacitor's dielectric", "series": ["rutile TiO₂ with 1 M for Ti and 1 F for O in 8 formula units, in the lowest arrangement found, stress-free: M changes", "rutile TiO₂ with 1 In for Ti in 8 formula units, made neutral, in the lowest arrangement found, stress-free: what makes it neutral changes", "rutile TiO₂ with n times 1 In for Ti and 1 F for O, in the lowest arrangement found, stress-free: the share changes"], "method": "Plane-wave PAW DFT in VASP 6.6.1 (a patched build, r10), at 0 K and without spin, in a neutral periodic cell, Ti₇InO₁₅F. It has a cutoff of 600 eV, mostly the GW potentials, a correction for Pulay stress, and 16 k-points, moved a quarter of a step off Γ. The learned potential PET-MAD relaxed all 5 distinct arrangements of the added and missing atoms. It then searched for distortions from 184 shaken starts, and PBEsol relaxed its lowest 5 minima and went on from the lowest. The arrangements had two searches, of which the second and longer favoured symmetric ones, and replaced the first only if PBEsol put it 3 meV per formula unit lower. Each functional relaxed the atoms and the lattice itself, and went on downhill wherever a vibration at Γ was unstable, alone or with a strain, whose stiffness was taken from the learned potential. So only distortions with this cell's period were tried. Force constants are by central differences: along all 69 directions in PBEsol, and along the soft and polar ones (16 in r²SCAN+rVV10 and 15 in the LDA) in the others, with PBEsol's between the rest. Optical permittivities and Born charges are by perturbation theory, which VASP doesn't have for meta-GGAs. So each permittivity that is labelled r²SCAN+rVV10 has that functional's structure and forces, but PBEsol's optical part and Born charges on that structure. For fields of 1 MV/cm, the atoms are relaxed at fixed strain under the field's forces on their zero-field Born charges, with the symmetry that the field leaves. Gaps are on a finer mesh through Γ. A hybrid's is for the r²SCAN+rVV10 structure, as PBEsol's gap there plus the hybrid's change from it on a coarse mesh. The dielectric-dependent hybrid is PBE0 with its share of exact exchange set to 1 over PBEsol's mean optical permittivity there.", "definitions": "Permittivities are relative and at fixed strain, for one domain with classical ions at 0 K, and have no part from moving walls, hopping defects or carriers. a, b and c are the conventional axes of the ideal rutile structure, as this cell deforms them. Where it shears them, values along a, b and c are along the three perpendicular directions that lie nearest to them. A mean is a third of the trace. A numerical range is for every force constant being 0.1 eV/Å² stiffer or softer, and a permittivity is given as over a value where a direction that carries a dipole is too flat to resolve. The permittivity between two fields is the change in electric displacement over the change in field, each applied to the relaxed cell. An axis's soft mode is the lowest transverse vibration that gives at least a tenth of the ions' permittivity along it, or else the one that gives most. Where several give about a tenth, a slight change in the forces can change which that is. A negative frequency is an imaginary one. A polar distortion is one that allows a polarisation which the ions on their ideal sites wouldn't, and may be only a dopant's off-centring. Shifts are from the nearest ideal sites, less the anions' mean shift. Their polarisation has no part from the electrons, and includes that of the atoms that move around a dopant or vacancy, which isn't ferroelectricity. Space groups hold within 0.012 Å, and coordinations are Hoppe's effective ones. A cell's framework is the bonds of the cations on Ti's sites, up to 1.3 times each one's mean length. The cell counts as its phase while it keeps most of the ideal framework's bonds, gains few others, and keeps roughly its shape, so it may be tilted, distorted, or rebuilt around a dopant.", "known_errors": ["Against measurements, where the first method is judged by marks that were set beforehand. In these checks alone, a cell with any polar distortion counts as having a 1/ε of 0, since none of the measured crystals is ferroelectric.", "1/ε of rutile, anatase, SnO₂ and GeO₂ at room temperature, in r²SCAN+rVV10, PBEsol and the LDA: 7 values are off by a mean 27%, 31% and 21%, or with signs −23%, −31% and −19% (mark 20%). That misses.", "1/ε of rutile, titanates and BaZrO₃ under 50 K, in r²SCAN+rVV10, PBEsol and the LDA: 6 values are off by a mean 32%, 49% and 31%, or with signs −27%, −49% and −2.7% (mark 20%). That misses.", "1/ε between undoped oxides or their axes, in r²SCAN+rVV10, PBEsol and the LDA: 20 changes are off by 23%, 24% and 26% of their mean size (mark 50%); the sign is right in 20, 20 and 20 of 20 (mark 80%). That passes. Scored again afterwards, with each polar cell's own permittivity: 20 changes are off by 24%, 26% and 26% of their mean size; the sign is right in 20, 19 and 20 of 20.", "1/ε with doping or alloying, in rutile, perovskites and MgO, where Al in rutile has only a sign, in r²SCAN+rVV10, PBEsol and the LDA: 7 changes are off by 132%, 122% and 136% of their mean size (mark 50%); the sign is right in 8, 5 and 7 of 10 (mark 80%). That misses. Scored again afterwards, with each polar cell's own permittivity: 7 changes are off by 62%, 72% and 63% of their mean size; the sign is right in 8, 6 and 7 of 10.", "SrTiO₃'s permittivity between ±1 MV/cm at room temperature, from a fit that is probably extrapolated, and which of two directions in rutile a field lowers more, in r²SCAN+rVV10, PBEsol and the LDA: 1 value is off by 39%, 54% and 17%, or with signs 39%, 54% and 17% (mark 30%); the sign is right in 1, 1 and 1 of 1 (mark 100%). That misses.", "Undoped oxides' soft modes at room temperature, in r²SCAN+rVV10, PBEsol and the LDA: 11 values are off by a mean 17%, 27% and 15%, or with signs −14%, −27% and −9% (mark 15%). That misses.", "Undoped oxides' lattice constants at room temperature, in r²SCAN+rVV10, PBEsol and the LDA: 12 values are off by a mean 0.2%, 0.3% and 1.2%, or with signs −0.2%, −0.3% and −1.2% (mark 0.5%). That passes.", "Undoped oxides' optical permittivity, which for the first method is PBEsol's on its structure, in r²SCAN+rVV10, PBEsol and the LDA: 7 values are off by a mean 15%, 16% and 15%, or with signs 15%, 16% and 15% (mark 10%). That misses.", "Undoped oxides' gaps, mostly optical ones, in HSE06, the dielectric-dependent hybrid, r²SCAN+rVV10, PBEsol and the LDA: 18 values are off by a mean 8%, 6%, 29%, 42% and 40%, or with signs −2.6%, 3.0%, −29%, −42% and −40% (mark 10%); 11 changes are off by 38%, 20%, 38%, 48% and 43% of their mean size (mark 50%); the sign is right in 10, 11, 10, 9 and 10 of 11 (mark 80%). That passes.", "Undoped rutile TiO₂ is much too soft here. Its permittivity in r²SCAN+rVV10 is about 270 along a and 440 along c, against a measured 90 and 167 at room temperature, and 115 and 251 at 4 K (Samara and Peercy). So it probably turns polar too readily with strain or dopants. In PBEsol even the stress-free crystal distorts, by its vibration at (½, ½, ¼), which the real one doesn't.", "A ferroelectric cell's permittivity is that of one frozen domain. So a dopant or strain that makes it more polar can lower it here, and yet raise it at room temperature, by bringing the Curie point nearer. No such permittivity has a check against measurements.", "A finer k-mesh moved a soft mode's force constant by up to 0.1 eV/Å² in rutile, anatase and SrTiO₃, which is about 3% of a permittivity of 100, and 30% of one of 1,000. Equivalent axes can differ by as much. Four cases were repeated whole on finer meshes, which moved their gaps by under 1%.", "In the first 63 repeats in Quantum ESPRESSO, with other potentials, PBEsol's 1/ε differed by a median 3%. Soft crystals differed more: KTaO₃'s permittivity was about 330 here and 2,500 there, and BaO's 109 and 75.", "A doped cell is one arrangement, and not an average over them. So the arrangement, and the cell's shape, can decide the sign of a change, and of a trend with the share.", "The learned potential slightly favours polar forms. Of the first 135 cells that were searched again from another seed, two ended lower, by 1 and 4 meV per formula unit. "], "doubts": ["Some of these results are doubtful; see the notes after them."], "mean_static_permittivity": {"r²SCAN+rVV10": 119, "LDA": 104}, "principal_static_permittivities": {"r²SCAN+rVV10": [65.5, 142, 149], "LDA": [64.8, 123, 125]}, "its_share_of_the_ions'_permittivity": {"r²SCAN+rVV10": [0.37, 0.37, 0.18], "LDA": [0.36, 0.36, 0.14]}, "gap_eV": {"r²SCAN+rVV10": 2.46, "LDA": 2.06, "HSE06": 3.67, "dielectric-dependent hybrid": 3.46}, "dielectric-dependent_hybrid's_share_of_exact_exchange": 0.149, "space_group": {"r²SCAN+rVV10": "Cm, whose arrangement is itself polar", "PBEsol": "Cm, whose arrangement is itself polar", "LDA": "Cm, whose arrangement is itself polar"}, "a_b_c_A": {"r²SCAN+rVV10": [4.635, 4.635, 3.003], "LDA": [4.6, 4.6, 2.972]}, "angles_deg": {"r²SCAN+rVV10": [90.0, 90.0, 88.6], "LDA": [90.0, 90.0, 88.8]}, "volume_per_formula_unit_A3": {"r²SCAN+rVV10": 32.25, "LDA": 31.43}, "polarisation_of_the_ions'_shifts_by_formal_charges_uC_per_cm2": {"r²SCAN+rVV10": 2.8, "LDA": 3.0}, "what_explains_them_in_r²SCAN+rVV10": {"by_element": {"Ti": {"mean_bond_A": 1.943, "shortest_bond_A": 1.795, "coordination": 5.7, "largest_shift_A": 0.2}, "In": {"mean_bond_A": 2.124, "shortest_bond_A": 2.086, "coordination": 6.0, "largest_shift_A": 0.02}, "O": {"largest_shift_A": 0.2}, "F": {"largest_shift_A": 0.04}}, "framework's_bonds": {"ideal": 48, "lost": 0, "new": 0}, "valence_edge": {"over_the_mean_potential_at_the_oxygen_cores_eV": 122.68, "elements'_shares": {"O": 0.97}}, "conduction_edge": {"over_the_mean_potential_at_the_oxygen_cores_eV": 125.14, "elements'_shares": {"Ti": 0.93, "O": 0.06}}}, "changes": {"from": "rutile TiO₂, stress-free", "1000 over the mean static permittivity": {"r²SCAN+rVV10": 5.3, "LDA": 5.5, "methods_agree_on_the_sign": "yes"}, "the gap, in eV": {"r²SCAN+rVV10": 0.25, "LDA": 0.22, "HSE06": 0.27, "dielectric-dependent hybrid": 0.46, "methods_agree_on_the_sign": "yes"}}, "a_further_search": "A search three times as long as the first, from another seed, ended no more than 0.5 meV per formula unit lower in PBEsol.", "r²SCAN+rVV10_structure": {"cell_A": [[4.693, 4.693, 0.002], [4.577, -4.577, 0.0], [-4.637, -0.059, -6.008]], "fractional_positions": {"Ti": "0.3896 0.8800 0.7600; 0.1470 0.6331 0.2662; 0.8749 0.3640 0.7280; 0.6088 0.1208 0.2417; 0.9894 0.9973 0.9947; 0.7726 0.7492 0.4985; 0.4719 0.5022 0.0044", "In": "0.2522 0.2495 0.4991", "O": "0.3900 0.1850 0.7788; 0.3900 0.5937 0.7788; 0.0600 0.7509 0.5018; 0.4420 0.7508 0.5015; 0.1079 0.3190 0.2213; 0.1079 0.9022 0.2213; 0.1891 0.4984 0.9969; 0.8723 0.0679 0.7455; 0.8723 0.6776 0.7455; 0.5663 0.2493 0.4987; 0.9364 0.2502 0.5004; 0.6282 0.4339 0.2551; 0.3075 0.0030 0.0059; 0.6978 0.0026 0.0052; 0.6282 0.8212 0.2551", "F": "0.7976 0.4979 0.9959"}}, "notes_on_the_results": {"doubts": ["In PBEsol a vibration that carries a dipole is so soft that the static permittivity along b (the most polarisable axis in PBEsol) is uncertain by more than 20%.", "In PBEsol the cell is polar, so its permittivity may be a frozen ferroelectric's, and far from that at room temperature."]}, "run_times": ["a search with the learned potential PET-MAD, 4 runs (24 atoms): 85 to 241 s each on 16 vCPUs (AMD EPYC).", "a search with the learned potential PET-MAD, 3 runs (24 atoms): 127 to 156 s each on 32 vCPUs (AMD EPYC).", "PBEsol relaxation in VASP, 21 runs (24 atoms): 83 to 1,035 s each on 16 vCPUs (AMD EPYC, Intel Xeon).", "PBEsol forces on displaced atoms in VASP, 10 runs (24 atoms): 755 to 1,476 s each on 16 vCPUs (AMD EPYC, Intel Xeon).", "r²SCAN+rVV10 relaxation in VASP, 5 runs (24 atoms): 285 to 1,626 s each on 16 vCPUs (AMD EPYC, Intel Xeon).", "PBEsol permittivity and Born charges by perturbation theory in VASP, 3 runs (24 atoms): 700 to 1,624 s each on 16 vCPUs (Intel Xeon).", "r²SCAN+rVV10 forces on displaced atoms in VASP, 11 runs (24 atoms): 531 to 1,413 s each on 16 vCPUs (AMD EPYC, Intel Xeon).", "r²SCAN+rVV10 relaxation under constant forces in VASP, 4 runs (24 atoms): 1,383 to 2,178 s each on 16 vCPUs (AMD EPYC).", "r²SCAN+rVV10 levels on a fine mesh in VASP (24 atoms): 550 s on 16 vCPUs (AMD EPYC).", "PBEsol relaxation under constant forces in VASP, 2 runs (24 atoms): 474 to 952 s each on 16 vCPUs (AMD EPYC, Intel Xeon).", "PBEsol levels on a fine mesh in VASP, 4 runs (24 atoms): 217 to 343 s each on 16 vCPUs (Intel Xeon).", "LDA relaxation in VASP, 3 runs (24 atoms): 104 to 446 s each on 16 vCPUs (AMD EPYC, Intel Xeon).", "LDA forces on displaced atoms in VASP, 5 runs (24 atoms): 152 to 915 s each on 16 vCPUs (AMD EPYC, Intel Xeon).", "LDA permittivity and Born charges by perturbation theory in VASP (24 atoms): 1,239 s on 16 vCPUs (AMD EPYC).", "LDA relaxation under constant forces in VASP, 2 runs (24 atoms): 465 to 651 s each on 16 vCPUs (AMD EPYC, Intel Xeon).", "LDA levels on a fine mesh in VASP (24 atoms): 247 s on 16 vCPUs (AMD EPYC).", "HSE06 single point in VASP, 3 runs (24 atoms): 583 to 913 s each on 32 vCPUs (AMD EPYC, Intel Xeon).", "dielectric-dependent hybrid single point in VASP (24 atoms): 662 s on 32 vCPUs (AMD EPYC)."]}